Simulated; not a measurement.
{"formula": "ScRu2IrC", "space_group": "P4/mmm", "property": "band gap", "method": {"name": "HSE06, without phonons or spin–orbit coupling", "program": "dft", "known_error": "In our tests HSE06 closed several narrow gaps, of up to 0.3 eV, and an optical one of 0.75 eV. A zero can also be false where the real crystal has a lower symmetry."}, "values": {"band_gap_eV": 0.0, "band_gap_with_spin_orbit_eV": null}, "structure": {"cell": {"a": 4.082, "c": 4.029}, "sites": [["Sc", "1a", 0, 0, 0], ["Ru", "2e", 0, 0.5, 0.5], ["Ir", "1c", 0.5, 0.5, 0], ["C", "1d", 0.5, 0.5, 0.5]], "relaxed_in": "r²SCAN", "starting_structure": "a calculated one from the Alexandria database"}, "ground_state": {"method": "r²SCAN", "program": "dft", "energy_above_hull_meV_per_atom": 68, "band_gap_eV": 0.0, "band_gap_with_spin_orbit_eV": 0.0, "magnetic_order": "none"}, "notes_on_the_results": {"notes": ["HSE06 with spin–orbit coupling wasn't run, since so plain a metal would have no gap with it either."]}, "run_times": {"this_property": ["HSE06 single point with band energies (5 atoms, 250 k-points, bands at 8 k-points): 12 s on 16 vCPUs (AMD EPYC)."]}}